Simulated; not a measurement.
{"formula": "MgZrN2", "space_group": "I4_1/amd", "property": "point defect", "of": {"defect": "N vacancy"}, "method": {"name": "r²SCAN supercell at one k-point, searched from several starting structures in PBEsol, corrected for its size, and set against HSE06's band edges", "program": "VASP 6.6.1, with our DFT code for the band edges and the permittivity, and pydefect 0.10.1 for the correction", "known_error": "Seven anion vacancies' levels were 0.6 eV from measured ones on average; formation energies were 0.5 eV off for Schottky and Frenkel pairs, nearly all in halides, and a like calculation of neutral oxygen vacancies was 0.8 eV off."}, "notes": ["Charges from +3 to +1 were calculated, in a supercell of 80 atoms whose images lie 10.0 Å apart. There, at one mean-value k-point, away from Γ, VASP relaxed five defect structures with PBEsol, and then, with r²SCAN, the best at each charge that the defect held. A relaxation stops, often at its first step in the second functional, once it is predicted to gain under 4 meV more in the first or 8 meV in the second, and that gain is counted. One that runs out of steps may have up to 50 meV left. The size correction (after Kumagai and Oba) uses a static permittivity of 42 to 56 by axis."], "caution": "Some of these results are doubtful; see the notes after them.", "values": {"host_band_gap_eV": 1.6, "stable_charges": [3, 2, 1, 0], "further_charges_may_be_stable": true, "transition_levels": [{"charges": "+3/+2", "above_valence_band_eV": 0.78, "below_conduction_band_eV": 0.82}, {"charges": "+2/+1", "above_valence_band_eV": 1.52, "below_conduction_band_eV": 0.07}, {"charges": "+1/0", "above_valence_band_eV": 1.59, "below_conduction_band_eV": 0.0, "kind": "shallow donor"}], "formation_energy_with_fermi_level_at_valence_band_top_eV": {"+3": -2.94, "+2": -2.16, "+1": -0.63, "0": 0.96}, "formation_energy_with_fermi_level_in_mid_gap_eV": -0.56, "growth_for_these_energies": {"favours_the_defect": "most", "chemical_potentials_from_elements_at_0_K_eV": {"N": -2.4}, "in_equilibrium_with": ["elemental Mg", "solid MgZr₃N₄ from our own calculations"]}, "opposite_growth": {"chemical_potentials_from_elements_at_0_K_eV": {"N": -1.03}, "in_equilibrium_with": ["N₂ gas at 1000 K and 1 bar"], "adds_to_formation_energy_eV": 1.38}, "unpaired_electrons": {"+3": 0, "+2": 1, "+1": 0}, "capture_of_a_carrier": {"charge_before": 3, "captures": "electron", "zero_phonon_line_eV": 0.82, "relaxation_energy_eV": 0.52, "mean_phonon_energy_meV": 60, "huang_rhys_factor": 8.7, "classical_barrier_to_nonradiative_capture_eV": 0.04, "emission_peak_if_radiative_eV": null, "emission_width_at_300_K_eV": null}}, "structure": {"origin_choice": 2, "cell": {"a": 4.457, "c": 9.209}, "sites": [["Mg", "4a", 0, 0.75, 0.125], ["Zr", "4b", 0, 0.25, 0.375], ["N", "8e", 0, 0.25, 0.1347]], "relaxed_in": "r²SCAN", "starting_structure": "a calculated one from the Materials Project"}, "ground_state": {"method": "r²SCAN", "program": "our DFT code", "energy_above_hull_meV_per_atom": 0, "magnetic_order": "none"}, "notes_on_the_results": {"notes": ["Aligned by the mean electrostatic potential, HSE06's valence-band top lies 0.53 eV below r²SCAN's, and its conduction-band bottom 0.07 eV above r²SCAN's, whose gap is 1.00 eV with the supercell's settings. Unless it is said below, a deep level stays put while those edges move, so its depth changes by that edge's shift.", "The level (+1/0) is shallow: no supercell had that charge, and a hydrogen-like model with a calculated band mass of 0.29 free-electron masses binds it by under 0.01 eV.", "At a charge of +3, its 3 nearest Zr (at first 2.22 Å away) move about 0.2 Å outwards, and its 3 nearest Mg (at first 2.23 to 2.39 Å away) move about 0.2 Å outwards. At a charge of +2, with one unpaired electron and 40% of the atoms' spin on three Zr and two N, its 3 nearest Zr (at first 2.22 Å away) move about 0.15 Å outwards, and its 3 nearest Mg (at first 2.23 to 2.39 Å away) move about 0.1 Å outwards. At a charge of +1, its 3 nearest Zr (at first 2.22 Å away) move about 0.1 Å outwards, and its 3 nearest Mg (at first 2.23 to 2.39 Å away) move about 0.05 Å outwards.", "At a charge of +3 the defect can capture an electron from the conduction-band bottom, which frees 0.82 eV. The atoms then move, by 1.3 amu^½ Å in mass-weighted distance, and give 0.52 eV to phonons, so the emission peaks at 0.29 eV. Of that relaxation, 0.23 eV is the correction for the cell's size, mostly for the ions' polarisation beyond it. The motion and its forces are only those within the cell. By the forces that set off that motion, the phonons' mean energy is 60 meV, and so the Huang–Rhys factor is 8.7. That makes the band 0.42 eV wide at half its height in the cold, and 0.46 eV at 300 K. The two states' parabolas cross 0.04 eV up, which is the classical barrier to capture without light. Any error in HSE06's gap passes into these energies. Stiff modes rule the phonons' mean energy, so the Huang–Rhys factor is a lower bound. By these energies so much of what the capture frees goes to phonons that it would hardly give light, so its peak and width are only for information. In our tests in GaN, this method's emission peaks were 0.15 to 0.9 eV too low.", "No run was made at a charge of 0, so a deeper state there isn't ruled out. No run was made at a negative charge, since the search stops where PBEsol shows no level of the defect's own for more electrons, so such a state isn't ruled out. No search was made for a distortion that traps its electron on the host's atoms, and one so light is taken to stay free.", "N₂ is taken as no richer than at 1000 K and 1 bar, and all else is at 0 K. With the Fermi level less than 1.08 eV above the valence-band top its energy is below zero, so it would form until it had pushed the Fermi level back.", "The remaining notes are on the crystal's structure and ground state.", "At its size, the gap in r²SCAN is typically 20 to 40% too narrow, by our tests, and can be under half the real one."]}, "run_times": {"this_property": ["Our DFT code, r²SCAN single point (8 atoms, 5×5×5 k-mesh): 2 s on 4 vCPUs (AMD EPYC 9R45).", "Our DFT code, HSE06 single point (8 atoms, 147 k-points): 9.7 min on 16 vCPUs (Intel Xeon).", "Our DFT code, r²SCAN single point with band energies (8 atoms, 245 k-points, bands at 4 k-points): 4 s on 4 vCPUs (Intel Xeon 6975P-C).", "Our DFT code, r²SCAN DFPT Γ-point phonons, permittivity and Born charges with their ground state (8 atoms, 245 k-points, 980-point k-mesh for the density and further k-points of its own for the field's response): 32 s on 16 vCPUs (Intel Xeon).", "pydefect, finite-size charge corrections, 10 runs: 2 to 4 s each on 4 vCPUs, summing to 33 s.", "Its runs, timed or not, include those on the perfect crystal, and any on an element, but not those behind its hull of competing phases."]}}